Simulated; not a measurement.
{"formula": "GdFe2Si2", "space_group": "I4/mmm", "property": "relaxed structure and formation energy", "method": {"name": "r²SCAN", "program": "dft", "known_error": "On magnetic metals in our tests, it missed measured formation enthalpies by 0.08 eV per atom and volumes by 2% on average. Its competing phases and elements may have used one too. Put on one zero, their energies agreed within 0.13 meV per atom in nine of ten, but about one magnetic run in fifty ended in another state."}, "notes": ["A learned potential took the relaxation's first steps, and DFT finished it. No distortion of lower symmetry was looked for, except any that an order of spins or orbitals brings, so the crystal may be unstable against one.", "The hull is built from a list of measured and predicted phases of these elements, in the same method. Most of those were relaxed by a learned potential and then loosely by DFT, which in a few left the potential's cell as it was.", "In our tests the cohesive energies of 22 transition metals missed by 0.4 eV per atom on average, and a compound carries its elements' errors in proportion.", "The states at the Fermi level are averaged over about 0.1 eV.", "Our list of phases has no other structure of this formula, so none was compared.", "r²SCAN puts the magnetic metals Cr, Fe and Co too low in energy beside many of their compounds, so one that has been made can seem unstable, most of all where that element is among its competing phases. In our tests, the formation energies of CoSb, Co₂P, Zr₂Co, HfCo₂, FeGe, FeSi and Cr₃Si lay about 0.1 to 0.2 eV per atom above measured ones, but those of Pt's alloys with Cr or Fe (CrPt₃, FePt, FePt₃ and Fe₃Pt) lay about as far below.", "r²SCAN can give a metal moments that are too large, or that the real one lacks, and can choose the wrong order."], "structure": {"cell": {"a": 3.88, "c": 10.48}, "sites": [["Gd", "2a", 0, 0, 0], ["Fe", "4d", 0, 0.5, 0.25], ["Si", "4e", 0, 0, 0.3842]], "relaxed_in": "r²SCAN", "before_relaxation": {"source": "a calculated one from the Materials Project", "space_group": "I4/mmm", "cell": {"a": 3.901, "c": 9.899}, "sites": [["Gd", "2a", 0, 0, 0], ["Fe", "4d", 0, 0.5, 0.25], ["Si", "4e", 0, 0, 0.3697]]}}, "values": {"formation_energy_eV_per_atom": -0.546, "energy_above_hull_meV_per_atom": 0, "cohesive_energy_eV_per_atom": 5.08, "band_gap_eV": 0.0, "states_at_fermi_level_per_eV_per_atom": 0.27, "unenhanced_sommerfeld_coefficient_mJ_per_K2_per_mol_of_atoms": 0.63, "density_g_per_cm3": 6.84, "volume_Å3_per_atom": 15.78, "magnetic_order": "ferromagnetic", "kind_of_order_is_decided_in_this_method": true, "net_moment_μB_per_formula_unit": 12.09, "dimensions_of_bonding": 3, "is_polar": false, "nearest_neighbours_Å": {"Fe–Si": 2.4, "Gd–Si": 3.0}, "neighbours": {"Gd": "8 Si at 3.00 Å and 8 Fe at 3.26 Å", "Fe": "4 Si at 2.40 Å, 4 Fe at 2.74 Å and 4 Gd at 3.26 Å", "Si": "4 Fe at 2.40 Å, 1 Si at 2.43 Å and 4 Gd at 3.00 Å"}, "shortest_distances_of_other_pairs_Å": {"Gd–Gd": 3.88}, "lowest_mixture_of_other_formulas": [{"formula": "Fe3Si", "space_group": "Pm-3n", "share_of_atoms": 0.4, "formation_energy_eV_per_atom": -0.217, "structure_is_from": "our own calculations"}, {"formula": "GdFeSi2", "space_group": "P2_1/m", "share_of_atoms": 0.4, "formation_energy_eV_per_atom": -0.599, "structure_is_by_analogy": true}, {"formula": "GdSi", "space_group": "Cmcm", "share_of_atoms": 0.2, "formation_energy_eV_per_atom": -0.85, "structure_is_by_analogy": true}], "energy_above_that_mixture_meV_per_atom": -49}, "measured": ["The measured magnetic order of its Gd atoms is antiferromagnetic, by Mössbauer spectroscopy and magnetisation, at low temperature (quoted by Babizhetskyy and Kotur, Proceedings of the Shevchenko Scientific Society. Chemical Sciences, 2021).", "The measured Néel temperature of its Gd atoms is 8 K, by Mössbauer spectroscopy and magnetisation (quoted by Babizhetskyy and Kotur, Proceedings of the Shevchenko Scientific Society. Chemical Sciences, 2021).", "A real order can be non-collinear, or repeat over a longer distance than any of the few arrangements that are calculated."], "notes_on_the_results": {"notes": ["The formation energy is relative to ferromagnetic hcp Gd, ferromagnetic bcc Fe and diamond Si.", "The Fe₃Si in the mixture lies 15 meV per atom below a measured form, which is in space group Fm-3m (COD 9015475).", "The GdSi in the mixture lies 12 meV per atom below a measured form, which is in space group Pnma (COD 9007791).", "Its electrons could fill whole bands, but these overlap the next by at least 1.75 eV."]}, "run_times": {"relaxation_and_ground_state": ["r²SCAN single point, 9 runs (spin-polarised): from 8 s (5 atoms, 128 k-points) to 19 s (10 atoms, 288 k-points, light settings) on 4 vCPUs (AMD EPYC), summing to 1.9 min.", "r²SCAN single point, 3 runs (10 atoms, 288 k-points, spin-polarised, light settings): 7 to 8 s each on 16 vCPUs (AMD EPYC), summing to 23 s.", "r²SCAN relaxation, 3 runs (5 atoms, 512 k-points, spin-polarised): from 12 s (2 steps) to 25 s (10 steps) on 4 vCPUs (AMD EPYC), summing to 51 s.", "r²SCAN relaxation, 2 runs (10 atoms, 256 k-points, spin-polarised): 18 s (6 steps) and 39 s (9 steps) on 16 vCPUs (AMD EPYC).", "r²SCAN single point with band energies (5 atoms, 1,125 k-points, bands at 284 k-points, spin-polarised): 15 s on 16 vCPUs (AMD EPYC).", "Together these used 36 vCPU-minutes."]}}